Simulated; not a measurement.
{"title": "A matched pair for the selective deposition of Mo: MoCl₅, with aniline as the inhibitor, on TaN(100) and on SiO₂", "precursor": "MoCl₅ [molybdenum pentachloride]", "inhibitor": "aniline", "co-reactant": "H₂ [hydrogen]", "series": ["Selective deposition: MoCl₅ [molybdenum pentachloride], after aniline, on two surfaces. The first is each member in turn, and the second is amorphous SiO₂ with 4.1 OH per nm²", "Selective deposition: each precursor, after aniline, on two surfaces. The first is bare cubic TaN(100), distorted, and the second is amorphous SiO₂ with 4.1 OH per nm²", "Selective deposition: MoCl₅ [molybdenum pentachloride], after each inhibitor, on two surfaces. The first is bare cubic TaN(100), distorted, and the second is amorphous SiO₂ with 4.1 OH per nm²"], "method": "Plane-wave PAW DFT, on periodic slabs. Learned potentials quenched any glass and proposed the poses and paths, and r²SCAN+rVV10 refined the lowest, so it gives the structures, bond lengths and charges. The other functionals' energies are single points on those structures, with hybrids only where the slab has a gap. A lower pose or path may exist, and only a few sorts of first reaction were searched. On a layer those were up to three sorts at what is left of the surface, and one attack on the inhibitor.", "known_errors": "Such calculations failed our test of whether they predict a measured selectivity. A kinetic rule, which we fixed beforehand, turned their energies into a call of growth on one surface, on the other, or with no selectivity. It was right for 22 of 50 published cases (44%), where always saying “no selectivity” is right for 25. Of the 25 selective cases it got 6 and had 3 backwards, and it called 9 of the other 25 selective. Where all the functionals agreed it was right for 19 of 38. On 24 further cases it got 11, as does that same guess. This tests the slabs, the energies and that rule together, and says nothing of any one energy's accuracy. The simpler comparisons of rates that are given here weren't tested themselves, and neither they nor the methods' agreement should be read as a forecast of whether or where a film grows. Each surface is one small, ideal patch, which is taken to stay as it is. A rate is that of the most reactive site that was found, however scarce, so a face with few such sites can seem as reactive as one with many. Steps, grain boundaries, dirt, later reactions, the precursor's decomposition in the gas and the growth of nuclei are left out, so a ratio of first steps' rates isn't a film's selectivity. This method's transition states missed our check against measurements: r²SCAN+rVV10 put 18 of 19, mostly of small molecules on silicon and metals, lower against the gas than experiments do, and was off by 0.38 eV on average (76% of their mean size, or 3.7 decades in a rate at 250 °C), and rev-vdW-DF2 by 0.30 eV (59%). A second check judged r²SCAN+rVV10's mean errors by pass marks that we fixed beforehand. Its measurements are mostly of small molecules, and its desorptions mostly of weakly bound ones, near 200 K. The 55 free-energy barriers to desorption from metals were 22% off, mostly too high, which passes, but is no better than guessing one value for all (rev-vdW-DF2 was 30% off, mostly too low, and misses). Without Au and Ag r²SCAN+rVV10's error is 32%, which would miss. The 31 on bare oxides and graphite were 18% off, which passes (rev-vdW-DF2 was 29% off, and misses). The 20 prefactors of desorption were 1.5 decades off, mostly too high, which only just passes, but is no better than guessing one value for all. The 16 free-energy barriers to a first reaction on metals were 26% off, mostly too low, which misses (rev-vdW-DF2 was 26% off, mostly too low, and misses). The 14 free-energy barriers to a layer's decomposition on metals were 51% off, mostly too high, which misses, and is no better than guessing one value for all (rev-vdW-DF2 was 50% off, and misses). The worst was four times too high, in a perfect layer that left its fragments no free site, and 3 more layers gave no value. The 10 chances that a precursor reacts at a collision were 4.2 decades off, too high in 8, which misses, and is no better than guessing one value for all (rev-vdW-DF2 was 4.0 decades off, too high in 8, and misses). About half of those references are our estimates from the dose that saturates a face, whereas the calculation is for its best site. The 12 chances that H₂ or CH₄ reacts at a collision with a metal were 1.6 decades off, too high in 12, which passes (rev-vdW-DF2 was 1.0 decades off, too high in 10, and passes). The 43 full layers' densities were 27% off, which misses. On metals the outcome was right for 42 of 43 molecules that react on heating, and 18 of 27 that leave whole, which misses. Another 5 of its slowest cases hadn't ended. No rate was checked for a precursor of Mo, Ru or Hf, on a native oxide, or for any precursor on a layer. The TaN(100) slab isn't in its lowest form. The values here count from the slab as it was prepared, unless they say otherwise. We didn't test whether a state has taken a lower form. Our TaN(100) has only three planes, which may be too few. The SiO₂ slab isn't in its lowest form. The values here count from the slab as it was prepared, unless they say otherwise.", "definitions": "Energies are electronic ones, in eV, with no zero-point term. A binding energy, a top and a reaction energy count from the surface and the molecule apart, and are negative where they lie lower. A reaction's top is its highest saddle, or what stands in for one, and its products may lie higher still. Its barrier is that top above the whole molecule's bound state, as it's given. No barrier was searched between that state and the gas or a path's start, so the desorption barrier is taken as the binding's size. A reaction's values are those of the site where its path was followed, and its product may lie lower at another. A table of the fastest reaction's rates takes each method's own fastest at each temperature. But on a layer each reaction's way in from the gas was followed too, and gives the top where it's the harder step. A layer's loss counts from the intact layer, with any co-reactant apart. It's that of one of the better-held molecules, so a weaker one may go sooner, and the last ones later. A method that has no value for it is given r²SCAN+rVV10's in the fates. Those and the uptakes are a freshly dosed layer's, before any co-reactant. A star marks what is bound to the surface, and ·H a molecule or ligand that has taken up a hydrogen.", "rates": {"about": "Rates are by transition-state theory, from each named method's energies on r²SCAN+rVV10's structures, with a value for each temperature. The spread is the range of the methods' logarithms. rev-vdW-DF2 and optB88-vdW are close kin, so their agreement shows little. Gases are ideal, with their translation, rigid rotation, symmetry number and spin. Calculated vibrations are r²SCAN+rVV10's harmonic ones, of the whole molecule and of the surface's light atoms that it engages. A small imaginary one counts as real, and any under 50 cm⁻¹ is raised to that. Vibrations from the clean face are r²SCAN+rVV10's harmonic ones for the same sort of state without the inhibitor, so they leave out any entropy that crowding takes. Estimated vibrations come from a rule of ours, which turns a gas's rigid motions into soft vibrations and is fitted to calculated ones, so their prefactors are only typical ones. On 919 calculated states, most of them outside that fit, it misses the free energy's thermal part by 12% on average (about 13-fold in a rate at 280 °C), and by far more with bulky ligands, so it's shifted to match a like calculated state where there is one. Every site is taken to cover 0.2 nm², to match the calculated one, to ignore its neighbours and to trap each molecule that strikes it while it's empty. Desorption follows from that by detailed balance. “At once” marks a constant over kT/h, about 10¹³ s⁻¹, where this theory fails and no spread is given. A reaction's rate is how fast an unreacted site is converted for good, if that were its only reaction. A product can fall back until its by-product leaves, or until a further step uses it up, which is assumed to take a second. Only the time that a site spends unreacted is counted, so a rate can exceed that step's. A layer's group that leaves as a molecule counts as lost only once it's in the gas. An H atom that splits off an arriving molecule on a metal is assumed not to return. The rate includes the wait for a molecule, so it can't exceed the collisions, and methods that all reach that limit may still differ on the barrier. Tunnelling, other conformers and a weakly bound molecule's free gliding are left out, so the spread isn't the whole error. These are single steps on an ideal face, and not rates of growth.", "celsius": [250, 400, 550], "pressures_Pa": {"precursor": 10, "inhibitor": 100, "co-reactant": 100}}, "surfaces": {"TaN(100)": {"is": "bare cubic TaN(100), distorted", "note": "Real cubic TaN has vacancies. This perfect, thin slab distorts, which lifts one top N in four and lowers the energy by about 0.17 eV for each top Ta. That pattern is this cell's, not a measured one, and an adsorbate can change it.", "work_function_eV": {"r²SCAN+rVV10": 3.34}}, "SiO₂": {"is": "amorphous SiO₂ with 4.1 OH per nm²", "note": "This is one patch of 1.5 nm² of one glass, whose sites differ from each other and from other patches'. It has strained small rings, and hollows about 5 Å deep.", "slab's_band_edges_from_the_vacuum_eV": {"r²SCAN+rVV10": {"highest_filled": -8.15, "lowest_empty": -1.93}, "HSE06-D3(BJ)": {"highest_filled": -9.09, "lowest_empty": -1.75}}}}, "precursor_on_the_clean_surfaces": {"TaN(100)": {"doubts": ["Some of these results are doubtful; see the notes after them."], "whole_molecule": {"held_by": "4 bonds between its Cl and the face's Ta and 1 bond between its Mo and the face's N", "shortest_distances_Å": {"its Cl to the face's Ta": 2.41, "its Mo to the face's N": 2.25}, "its_most_stretched_bond": "Mo–Cl, by 12%", "bader_charge_of_the_bound_molecule_e": -1.8, "binding_energy_eV": {"r²SCAN+rVV10": -8.25, "rev-vdW-DF2": -7.06, "optB88-vdW": -7.48, "spread": "1.19 eV (14%)"}, "vibrations": "calculated", "desorption": {"log10_prefactor_per_second_at_400_C": 19.1, "log10_rate_constant_per_second": {"r²SCAN+rVV10": [-59.0, -41.6, -30.5], "rev-vdW-DF2": [-47.5, -32.6, -23.2], "optB88-vdW": [-51.6, -35.8, -25.8], "spread": [11.5, 9.0, 7.3]}}}, "fastest_reaction_by_r²SCAN+rVV10_at_400_C": {"equation": "MoCl₅ → MoCl₄* + Cl*", "doubts": ["Some of these results are doubtful; see the notes after them."], "sort": "scission of its Mo–Cl bond", "lengths_at_its_top_Å": {"Mo–Cl, parting": 3.07}, "bader_charge_of_the_gas's_atoms_at_its_end_e": -2.02, "reaction_energy_eV": {"r²SCAN+rVV10": -8.53, "rev-vdW-DF2": -7.67, "optB88-vdW": -7.77, "spread": "0.86 eV (10%)"}, "vibrations": "calculated and estimated", "log10_prefactor_per_second_at_400_C": 12.7, "notes_on_the_results": {"doubts": ["A constrained structure stands in for its transition state, so its rate is rough. By r²SCAN+rVV10 at 400 °C its product mostly falls back, so its rate rests on the assumed further step, and would be higher if that is quicker."]}}, "notes_on_the_results": {"doubts": ["The face has rearranged under the bound molecule, in that 1 of its Ta–N bonds parted. The binding includes that, and no barrier to it was searched for."]}}, "SiO₂": {"cell": "1.45 nm², 101 atoms before the gas, 1×1 k-points and 540 eV", "whole_molecule": {"held_by": "1 bond between its Mo and the face's O and 1 hydrogen bond between its Cl and the face's H", "shortest_distances_Å": {"its Mo to the face's O": 2.28, "its Cl to the face's H": 2.11}, "bader_charge_of_the_bound_molecule_e": -0.04, "binding_energy_eV": {"r²SCAN+rVV10": -1.08, "rev-vdW-DF2": -0.9, "optB88-vdW": -1.18, "HSE06-D3(BJ)": -1.15, "spread": "0.28 eV (26%)"}, "vibrations": "calculated", "desorption": {"log10_prefactor_per_second_at_400_C": 17.6, "log10_rate_constant_per_second": {"r²SCAN+rVV10": [8.3, 10.4, 11.7], "rev-vdW-DF2": [10.0, 11.7, 12.8], "optB88-vdW": [7.4, 9.7, 11.1], "HSE06-D3(BJ)": [7.6, 9.9, 11.3], "spread": [2.6, 2.0, 1.7]}}}, "fastest_reaction_by_r²SCAN+rVV10_at_400_C": {"equation": "O–H* + MoCl₅ → O–MoCl₄* + HCl", "doubts": ["Some of these results are doubtful; see the notes after them."], "sort": "exchange of its Cl with the face's O–H", "lengths_at_its_top_Å": {"O–H, parting": 1.83, "H–Cl, forming": 1.31, "Mo–O, forming": 1.96}, "reaction_energy_with_the_by_product_in_the_gas_eV": {"r²SCAN+rVV10": -0.2, "rev-vdW-DF2": -0.15, "optB88-vdW": -0.4, "HSE06-D3(BJ)": -0.35, "spread": "0.25 eV (125%)"}, "the_same_with_the_product_settled_to_a_lower_form_which_the_rates_do_not_use_eV": {"r²SCAN+rVV10": -0.67, "rev-vdW-DF2": -0.5, "optB88-vdW": -0.65, "HSE06-D3(BJ)": -0.72, "spread": "0.22 eV (33%)"}, "desorption_barrier_of_the_by_product_eV": {"r²SCAN+rVV10": 0.34, "rev-vdW-DF2": 0.31, "optB88-vdW": 0.4, "HSE06-D3(BJ)": 0.37, "spread": "0.09 eV (26%)"}, "vibrations": "calculated", "log10_prefactor_per_second_at_400_C": 13.3, "notes_on_the_results": {"doubts": ["Another proposed path, which might be lower, came to nothing in DFT."]}}, "other_reactions": [{"equation": "MoCl₅ → MoCl₄* + Cl*", "no_result": "DFT followed it, but its top, its product or its rate was unsound, so its values are left out. As calculated it wasn't clearly faster than those that are given, though it might be."}]}}, "inhibitor_on_the_clean_surfaces": {"TaN(100)": {"doubts": ["Some of these results are doubtful; see the notes after them."], "whole_molecule": {"held_by": "5 bonds between its C and the face's Ta", "shortest_distances_Å": {"its C to the face's Ta": 2.34}, "its_most_stretched_bond": "C–C, by 11%", "bader_charge_of_the_bound_molecule_e": -0.93, "binding_energy_eV": {"r²SCAN+rVV10": -2.37, "rev-vdW-DF2": -2.13, "optB88-vdW": -2.14, "spread": "0.24 eV (10%)"}, "vibrations": "calculated", "desorption": {"log10_prefactor_per_second_at_400_C": 18.7, "log10_rate_constant_per_second": {"r²SCAN+rVV10": [-3.6, 1.4, 4.5], "rev-vdW-DF2": [-1.2, 3.3, 6.1], "optB88-vdW": [-1.4, 3.2, 6.0], "spread": [2.4, 1.9, 1.6]}}}, "fastest_reaction_by_r²SCAN+rVV10_at_400_C": {"equation": "aniline → NHPh* + H*, by N–H scission, with the H going to the face's N", "doubts": ["Some of these results are doubtful; see the notes after them."], "sort": "scission of its N–H bond at the face's N", "lengths_at_its_top_Å": {"N–H, parting": 1.33, "H–N, forming": 1.29}, "bader_charge_of_the_gas's_atoms_at_its_end_e": -0.32, "reaction_energy_eV": {"r²SCAN+rVV10": -1.9, "rev-vdW-DF2": -1.63, "optB88-vdW": -1.77, "spread": "0.27 eV (14%)"}, "vibrations": "calculated and estimated", "log10_prefactor_per_second_at_400_C": 13.8, "notes_on_the_results": {"doubts": ["By r²SCAN+rVV10 at 400 °C its H could return within a second, so its rate holds only if that H is carried off.", "Its reaction energy is that of a lower form of the product, to which no way was calculated."]}}, "other_reactions": [{"equation": "aniline → C₆H₆N* + H*, by C–H scission, on the face's metal atoms", "doubts": ["Some of these results are doubtful; see the notes after them."], "r²SCAN+rVV10": {"reaction_energy_eV": -2.5}, "notes_on_the_results": {"doubts": ["Its reaction energy is that of a lower form of the product, to which no way was calculated."]}}, {"equation": "aniline → NHPh* + H*, by N–H scission, on the face's metal atoms", "r²SCAN+rVV10": {"reaction_energy_eV": -2.45}}], "notes_on_the_results": {"doubts": ["The single point of the bound molecule has a force of 0.13 eV/Å, where the run that made its structure had 0.02. That run had no spin, and the single point has moments."]}}, "SiO₂": {"cell": "1.45 nm², 101 atoms before the gas, 1×1 k-points and 540 eV", "whole_molecule": {"held_by": "1 hydrogen bond between its N and the face's H", "shortest_distances_Å": {"its N to the face's H": 1.73}, "bader_charge_of_the_bound_molecule_e": 0.11, "binding_energy_eV": {"r²SCAN+rVV10": -1.13, "rev-vdW-DF2": -1.03, "optB88-vdW": -1.3, "HSE06-D3(BJ)": -1.16, "ωB97M-V": -1.17, "spread": "0.27 eV (24%)"}, "vibrations": "calculated", "desorption": {"log10_prefactor_per_second_at_400_C": 17.1, "log10_rate_constant_per_second": {"r²SCAN+rVV10": [7.5, 9.6, 11.0], "rev-vdW-DF2": [8.5, 10.4, 11.6], "optB88-vdW": [5.8, 8.4, 9.9], "HSE06-D3(BJ)": [7.2, 9.4, 10.8], "ωB97M-V": [7.1, 9.4, 10.8], "spread": [2.7, 2.0, 1.7]}}}, "fastest_reaction_by_r²SCAN+rVV10_at_400_C": {"equation": "OH* + aniline → NHPh* + H₂O", "doubts": ["Some of these results are doubtful; see the notes after them."], "sort": "condensation of its N–H with the face's O–H group", "lengths_at_its_top_Å": {"N–H, parting": 1.34, "O–H, parting": 1.34, "Si–N, forming": 1.85, "H–O, forming": 1.18}, "desorption_barrier_of_the_by_product_eV": {"r²SCAN+rVV10": 0.5, "rev-vdW-DF2": 0.38, "optB88-vdW": 0.46, "HSE06-D3(BJ)": 0.39, "ωB97M-V": 0.47, "spread": "0.12 eV (24%)"}, "vibrations": "calculated", "log10_prefactor_per_second_at_400_C": 11.8, "notes_on_the_results": {"doubts": ["An approximate top stands in for its transition state, so its rate is rough.", "Its top is a saddle that a separate search of ours found, and wasn't converged again here."]}}, "other_reactions": [{"equation": "aniline → NHPh* + H*, by N–H scission, opening one of the face's Si–O bonds", "r²SCAN+rVV10": {"reaction_energy_eV": -0.46}, "notes_on_the_results": {"doubts": ["At 400 °C its product mostly falls back."]}}]}}, "inhibitor_layers": {"TaN(100)": {"form": "a layer of C₆H₆N from aniline, held by C–Ta and N–Ta bonds (aniline → C₆H₆N* + ½ H₂)", "doubts": ["Some of these results are doubtful; see the notes after them."], "molecules_in_the_cell": 6, "molecules_per_nm2": 3.9, "height_Å": 5.5, "bonds_to_the_face": {"N–Ta": {"for_each_molecule": 1.0, "mean_Å": 2.26}, "C–Ta": {"for_each_molecule": 1.0, "mean_Å": 2.25}}, "share_of_the_face_hidden_from_above": 0.91, "widest_opening_from_above_Å": 1.7, "widest_opening_with_one_missing_Å": 2.9, "energy_of_adding_the_first_eV": {"r²SCAN+rVV10": -1.86, "rev-vdW-DF2": -1.61, "optB88-vdW": -1.74, "spread": "0.25 eV (13%)"}, "loss_by_H₂": {"equation": "C₆H₆N* + H₂ → aniline + H*", "doubts": ["Some of these results are doubtful; see the notes after them."], "note": "In r²SCAN+rVV10 its top is crossed far faster than this, and the rate is set by the escape of what leaves.", "reaction_energy_with_the_by_product_adsorbed_eV": {"r²SCAN+rVV10": -0.61, "rev-vdW-DF2": -0.58, "optB88-vdW": -0.57, "spread": "0.04 eV (7%)"}, "reaction_energy_with_the_by_product_in_the_gas_eV": {"r²SCAN+rVV10": 1.48, "rev-vdW-DF2": 1.26, "optB88-vdW": 1.47, "spread": "0.22 eV (15%)"}, "vibrations": "calculated", "log10_rate_per_molecule_per_second": {"r²SCAN+rVV10": [-5.3, -2.1, -0.1], "rev-vdW-DF2": [-3.1, -0.4, 0.8], "optB88-vdW": [-5.1, -1.9, -0.1], "spread": [2.2, 1.7, 0.9]}, "notes_on_the_results": {"doubts": ["This is of H₂'s binding. The program warned of the electronic state or energy of the bound molecule (unconfirmed state)."]}}, "notes_on_the_results": {"doubts": ["The program warned of the clean slab (uncompensated moments).", "The single point of the cell with 5 molecules lies 0.10 eV below its relaxation's last energy, so the two are in unlike electronic states.", "The program warned of the cell with 6 molecules (unconfirmed state)."]}}, "SiO₂": {"form": "a layer of C₆H₆N from aniline, held by N–Si bonds, in place of some of the face's OH (aniline + OH* → C₆H₆N* + H₂O)", "molecules_in_the_cell": 5, "molecules_per_nm2": 3.4, "height_Å": 3.9, "bonds_to_the_face": {"N–Si": {"mean_Å": 1.7}}, "hydrogen_bonds": {"the face's O–H to its N": {"for_each_molecule": 0.2, "mean_Å": 1.78}, "its N–H to the face's O": {"for_each_molecule": 0.2, "mean_Å": 2.17}}, "share_of_the_face_hidden_from_above": 0.81, "widest_opening_from_above_Å": 3.2, "widest_opening_with_one_missing_Å": 4.3, "energy_of_adding_the_first_eV": {"r²SCAN+rVV10": 0.11, "rev-vdW-DF2": 0.12, "optB88-vdW": -0.07, "HSE06-D3(BJ)": -0.05, "ωB97M-V": 0.0, "spread": "0.19 eV (173%)"}, "notes_on_the_results": {"doubts": ["By r²SCAN+rVV10 this form wouldn't be taken up in 100 s at 100 Pa and then stay for a second, between 100 and 300 °C, so the layer may not form.", "At 200 °C, with the inhibitor at 100 Pa and what it gives off at 0.1 Pa, this layer's free energy is about 0.4 eV a cell above that of a layer of 1 molecule, by r²SCAN+rVV10 and a lone molecule's thermal terms. So it would fill only with more of the inhibitor, or less of that gas."]}}}, "precursor_on_a_full_layer": {"TaN(100)": {"doubts": ["Some of these results are doubtful; see the notes after them."], "not_searched": ["No further reaction was searched, since in the learned potential the precursor reacts freely with the face itself."], "whole_molecule": {"held_by": "the charge that it has traded with the surface, with no bond or hydrogen bond, going by distances", "shortest_distances_Å": {"its Cl to an inhibitor's H": 2.66}, "height_of_its_Mo_above_the_undisturbed_layer's_highest_heavy_atom_Å": 2.2, "bader_charge_of_the_bound_molecule_e": -0.88, "binding_energy_eV": {"r²SCAN+rVV10": -2.63, "rev-vdW-DF2": -2.09, "optB88-vdW": -2.38, "spread": "0.54 eV (21%)"}, "vibrations": "estimated", "desorption": {"log10_prefactor_per_second_at_400_C": 16.8, "log10_rate_constant_per_second": {"r²SCAN+rVV10": [-7.1, -1.8, 1.6], "rev-vdW-DF2": [-1.9, 2.3, 5.0], "optB88-vdW": [-4.7, 0.1, 3.1], "spread": [5.2, 4.1, 3.4]}}}, "fastest_reaction_by_r²SCAN+rVV10_at_400_C": {"equation": "MoCl₅ → MoCl₄* + Cl*", "doubts": ["Some of these results are doubtful; see the notes after them."], "sort": "scission of its Mo–Cl bond", "lengths_at_its_top_Å": {"Mo–Cl, parting": 2.74}, "reaction_energy_eV": {"r²SCAN+rVV10": -3.53, "rev-vdW-DF2": -2.91, "optB88-vdW": -3.22, "spread": "0.62 eV (18%)"}, "vibrations": "from the clean face and estimated", "log10_prefactor_per_second_at_400_C": 10.4, "notes_on_the_results": {"doubts": ["Its product has a MoCl₄ with no bond to the face or the layer. Whether that would stay wasn't calculated."]}}, "note_on_the_rates": "They take the molecule to wait as the bound ion, whose coverage isn't known. An empty site's rate, which is an upper limit, has a log10 of 4.1 at 400 °C in r²SCAN+rVV10.", "notes_on_the_results": {"doubts": ["The bound precursor is partly or wholly an ion, with no bond to the face or the layer. Such ions repel, so this binding holds only for about one to a cell, and doesn't show that they would fill the sites. No hybrid checked that transfer of charge, which semilocal functionals tend to overstate."]}}, "SiO₂": "It wasn't calculated, since this layer isn't shown to stay at any of these temperatures, by any of the methods."}, "precursor_on_a_layer_with_one_molecule_missing": {"TaN(100)": {"not_searched": ["No further reaction was searched, since in the learned potential the precursor reacts freely with the face itself."], "whole_molecule": {"held_by": "bonding of its Cl to the face's Ta and hydrogen bonding of its Cl to an inhibitor's H", "shortest_distances_Å": {"its Cl to the face's Ta": 2.51}, "height_of_its_Mo_above_the_undisturbed_layer's_highest_heavy_atom_Å": -1.1, "bader_charge_of_the_bound_molecule_e": -1.66, "binding_energy_eV": {"r²SCAN+rVV10": -5.48, "rev-vdW-DF2": -4.37, "optB88-vdW": -4.74, "spread": "1.11 eV (20%)"}, "vibrations": "estimated", "desorption": {"log10_prefactor_per_second_at_400_C": 19.6, "log10_rate_constant_per_second": {"r²SCAN+rVV10": [-31.8, -20.3, -13.1], "rev-vdW-DF2": [-21.1, -12.0, -6.2], "optB88-vdW": [-24.7, -14.8, -8.5], "spread": [10.7, 8.3, 6.9]}}}}, "SiO₂": "It wasn't calculated, since this layer isn't shown to stay at any of these temperatures, by any of the methods."}, "comparison": {"about": "These are calculated steps on ideal slabs, and no forecast of whether or where a film grows, even where the methods agree. A rule that we built on such steps called 22 of 50 published cases of selective deposition rightly (44%), where always saying “no selectivity” gets 25. What follows comes from the same states as the rates above. The precursor's uptake is how often an empty site gains it for at least a second. Where the bound molecule stays that long, every collision is assumed to count, less any that a calculated saddle before that state turns back. Otherwise it's the collisions times the chance of its likeliest reaction that leaves its central atom there. It has a range where a product can fall back or carry that atom off, or where the whole molecule, if it ignored its neighbours, would fill most sites but leaves within a second, as the further step that uses that state up takes a second or no time. Where r²SCAN+rVV10 has a by-product leave within that second, its calculated exit is the further step, and gives no range. By our own criterion the inhibitor stays where a lone molecule takes the layer's form within 100 s at 100 Pa, and then can't return to the gas within a second. A form that loses an H to a metal, or an acidic one to a bare metallic nitride's N or a metal's adsorbed O (whose hop to the metal is assumed), stays instead unless it's over 0.2 eV uphill in free energy, with that H adsorbed or gone as H₂ at 0.1 Pa, and always where we lack the H's energy. The layer is then taken to be complete, unless heat removes one of its molecules, or takes one over the top of a scission on a metal (other than a β hydrogen's), within a second, which may only thin it, and the precursor then has no rate. Nor has it where a form that wouldn't last crosses such a top, or loses one of two fragments other than H, sooner than it returns to the gas. Otherwise, where no form stays the surface is taken to be clean, though a few molecules may still break there, and where only another form does, whose layer wasn't calculated, the precursor has no rate. A layer is full by our own cut-off on what a further molecule gains, and a missing molecule's site is as it was before the inhibitor came. Further bonds, cross-links and reactions of a molecule's leftover ligands are left out, and only a few sorts of loss were searched. A form that has given off a by-product is assumed not to return, though on a hydroxylated oxide it might, by taking a neighbouring OH's proton.", "the_inhibitor's_fate": {"TaN(100)": {"note": "These leave out its decomposition, which has no calculated rate.", "r²SCAN+rVV10": ["stays unless it decomposes", "stays unless it decomposes", "stays unless it decomposes"], "rev-vdW-DF2": ["stays unless it decomposes", "stays unless it decomposes", "stays unless it decomposes"], "optB88-vdW": ["stays unless it decomposes", "stays unless it decomposes", "stays unless it decomposes"]}, "SiO₂": {"r²SCAN+rVV10": ["reacts too slowly to stay", "reacts too slowly to stay", "reacts too slowly to stay"], "rev-vdW-DF2": ["reacts too slowly to stay", "reacts too slowly to stay", "reacts too slowly to stay"], "optB88-vdW": ["reacts too slowly to stay", "reacts too slowly to stay", "reacts too slowly to stay"], "HSE06-D3(BJ)": ["reacts too slowly to stay", "reacts too slowly to stay", "reacts too slowly to stay"], "ωB97M-V": ["reacts too slowly to stay", "reacts too slowly to stay", "reacts too slowly to stay"]}}, "log10_of_the_precursor's_uptake_on_TaN(100)_over_that_on_SiO₂": {"without the inhibitor": {"r²SCAN+rVV10": [1.0, 1.8, 2.2], "rev-vdW-DF2": [2.0, 2.5, 2.8], "optB88-vdW": [0.0, 0.4, 1.0], "spread": [2.0, 2.1, 1.8]}}, "at_400_C": {"the inhibitor": "By r²SCAN+rVV10, on TaN(100) the inhibitor stays unless it decomposes, and on SiO₂ it reacts too slowly to stay. On TaN(100) H₂ removes a better-held molecule of the layer in about 10^2 s (C₆H₆N* + H₂ → aniline + H*, +1.5 eV). What that leaves can differ from the calculated gap. On TaN(100) no rate is given for the layer's loss by heat. On SiO₂ the inhibitor would react in about 10^3.9 s, so a longer dose or a slightly lower barrier would leave some of it. On SiO₂ the inhibitor's own barrier is rough, as its top is no saddle.", "without the inhibitor": "By r²SCAN+rVV10, on TaN(100) the precursor binds by 8.3 eV and stays, and is assumed to be taken up at every collision, which is an upper limit, as any barrier on its way in is left out. On TaN(100) the face has to rearrange to reach its bound state. On SiO₂ the precursor is taken up by reacting (O–H* + MoCl₅ → O–MoCl₄* + HCl), at about 10^2 s⁻¹. On SiO₂ that reaction may have an easier way than the one that is given, so the rate may be too low. Its calculated uptake is at least tenfold faster on TaN(100) by r²SCAN+rVV10 and rev-vdW-DF2, but within tenfold on the two by optB88-vdW. It's over 1 s⁻¹ on both by all 3 methods."}}, "run_times": {"about": "Measured hours of all the calculations that this pair draws on, most of which other records share. A card is a GPU.", "programs": ["dft", "dft", "PET-MAD-S 1.6.0", "simple-dftd3 1.7"], "r²SCAN+rVV10": {"core_hours": 5600.5}, "rev-vdW-DF2": {"core_hours": 326.62}, "optB88-vdW": {"core_hours": 367.74}, "HSE06-D3(BJ)": {"core_hours": 4.04, "card_hours": 0.14}, "ωB97M-V": {"core_hours": 6.77, "card_hours": 0.16}, "searches, and other runs": {"core_hours": 820.53, "card_hours": 0.2}}}